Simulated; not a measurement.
{"formula": "LaYNi4", "space_group": "F-43m", "property": "orbital make-up of the electronic states", "method": {"name": "r²SCAN, with Löwdin's projections of the states", "program": "our DFT code", "known_error": "In our tests on 61 crystals, our DFT code and VASP agreed within 0.05 eV on a centre and 1 point on a share nine times in ten, but another choice of orbitals often changes a share by 10 to 60% of itself, and typically moves a centre by 0.1 eV, or by 0.3 for an early metal's d and 0.7 for a metal's p."}, "notes": ["Our DFT code projects the states on free atoms' orbitals, made orthogonal by Löwdin's method, and our own script averages over energy, so counts and shares are approximate.", "A shell's centre is the mean energy of the middle 80% of its filled states, over all its element's atoms, and its marks are the means around their 10% and 90% points. Its count includes its share of the bonds, so a formally empty shell has one too.", "Energies are from the Fermi level, and states are counted down to −12 eV, or −17 for La 5d and Y 4d. A shell may have gaps between its marks, so its centre is a mean and needn't be a level. Weight in a distant band can pull a mark far out, and the centre too.", "Densities of states are of both spins, and are converged to about 5%, except beside narrow peaks and in dips. Those at the Fermi level are averaged over about 0.1 eV, so beside a steep edge they take in its tail.", "The rest of the states lies in shells that aren't named, such as most elements' outer s, or in no orbital, as between the atoms. Most metals' empty p shells aren't projected on, so their neighbours' counts and shares take in part of that weight.", "The d shells of La and Y are wide enough to take in part of the neighbours' states, so their weight in the filled states and at the Fermi level can be too high.", "The f shell of La is empty in the free atom, so its count is mixed in from other states, and its weight in the filled states and at the Fermi level depends much on the projection."], "values": {"filled_shells": {"La 5d": {"electrons_per_atom": 2.8, "centre_eV": -2.69, "lower_mark_eV": -4.6, "upper_mark_eV": -0.7}, "La 4f": {"electrons_per_atom": 0.3, "centre_eV": -1.87, "lower_mark_eV": -3.2, "upper_mark_eV": -0.5}, "Y 4d": {"electrons_per_atom": 2.2, "centre_eV": -2.75, "lower_mark_eV": -7.0, "upper_mark_eV": -0.8}, "Ni 3d": {"electrons_per_atom": 8.8, "centre_eV": -1.88, "lower_mark_eV": -3.1, "upper_mark_eV": -0.8}}, "states_at_the_fermi_level_per_eV_per_atom": 0.42, "mean_states_per_eV_per_atom_in_ranges_from_the_fermi_level": {"−1.5 to 0 eV": 1.65, "−0.3 to 0 eV": 0.77, "0 to 0.3 eV": 0.28, "0 to 1.5 eV": 0.79}, "shares_at_the_fermi_level_percent": {"Ni 3d": 49, "Y 4d": 13, "La 5d": 12, "La 4f": 2, "the rest": 24}, "states_at_the_fermi_level_per_eV_per_atom_of_its_element": {"La 5d": 0.3, "La 4f": 0.052, "Y 4d": 0.32, "Ni 3d": 0.31}}, "structure": {"cell": {"a": 7.218}, "sites": [["La", "4a", 0, 0, 0], ["Y", "4c", 0.25, 0.25, 0.25], ["Ni", "16e", 0.6242, 0.6242, 0.6242]], "relaxed_in": "r²SCAN", "starting_structure": "a calculated one from the Alexandria database"}, "ground_state": {"method": "r²SCAN", "program": "our DFT code", "energy_above_hull_meV_per_atom": 30, "magnetic_order": "none"}, "notes_on_the_results": {"notes": ["Within 1.5 eV of the Fermi level the density of states, per eV and atom and averaged over about 0.1 eV, is highest (4.14) at −1.25 eV. It stays above half of that from −1.43 to −1.07 eV. Within 1.5 eV of the Fermi level it is lowest (0.26) at +0.15 eV."]}, "run_times": {"this_property": ["Our DFT code, r²SCAN single point with density of states (6 atoms, 9×9×9 k-mesh, 16×16×16 k-mesh for the density of states): 27 s on 4 vCPUs (AMD EPYC)."]}}